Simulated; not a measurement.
{"fragment": "cyclo[C(CHCH2)CHCHCHCH]", "formula": "C7H7", "face": "CsCl-type RuSi(110)", "about": "Part of a network of reactions for the thermal atomic layer deposition of RuSi on itself. The slab was cut from the crystal at rev-vdW-DF2's lattice (a = 2.931 Å), and is 6.3 Å thick, with its lowest 50% of atoms held and Ru and Si outermost. In rev-vdW-DF2 it had the lowest surface energy of 8 endings of 5 low-index faces that aren't polar, each in its smallest cell, at chemical potentials midway between those of the film's equilibria with its two neighbouring solids. In rev-vdW-DF2's tests of this slab with Cl, CO and an adatom, a finer k-mesh than the energies' moved an energy of adsorption by up to 0.03 eV (1.5%), a wider cell (where the site was the same) by 0.02 eV (1.1%), and more held layers by 0.04 eV (2.2%), where the percentages are of those energies' mean size. The film is taken to be this form of the crystal, though it may grow in another, or be amorphous.", "method": "Plane-wave PAW DFT. rev-vdW-DF2 made the structures and vibrations, from starts that learned potentials proposed, and r²SCAN+rVV10, optB88-vdW and RPBE are single points on those structures. optB88-vdW is close kin to rev-vdW-DF2, so their agreement shows little, and RPBE has no dispersion, so it binds large fragments too weakly. A star marks what is adsorbed. Each fragment is alone in its cell on a clean face, where a film that grows is crowded and rough. Energies are electronic, with no zero-point energy unless they say so. The slab is Ru32Si32, with its lowest 32 atoms held, in a cell of 0.97 nm² by 22.5 Å, with a dipole correction. Its k-mesh is 2×2 shifted for structures and 3×3 for energies, which are extrapolated from a Gaussian smearing of 0.2 eV. Each energy had a search for lower electronic states. rev-vdW-DF2's also tested for a magnet, and the other methods have spin only where it found one. Free molecules and solids were relaxed in rev-vdW-DF2 too, in cells and meshes of their own, and each method has one cutoff for them and the slab. Atoms count as bonded within 1.22 times the sum of their covalent radii plus 0.1 Å, and hollows of different stacking aren't told apart. Wavenumbers are with the slab held still, so by the reduced mass the stretch of a bond to one of its atoms is too low, by up to about half where that atom is much the lighter.", "search": "The learned potential PET-MAD relaxed 112 starts, which were made by docking it at random sites. It then tried 96 changes to the lowest. Another learned potential relaxed 144 more starts. DFT relaxed 5 of the proposed structures.", "known_errors": ["Against 9 binding energies of H, O and small molecules on Ru, Rh and Ir, derived from measurements, the mean absolute error was 0.33 eV (29% of the mean size) in rev-vdW-DF2, 0.49 (43%) in r²SCAN+rVV10, 0.33 (29%) in optB88-vdW and 0.29 (25%) in RPBE. In rev-vdW-DF2, all of them were too strong. RPBE's error is mostly that of NH₃ and two alkanes, which it binds too weakly or not at all. In rev-vdW-DF2, 7 differences between them of over 0.2 eV (0.61 on average) were 25% off, and 100% had the right sign. So rev-vdW-DF2 missed our pass mark (0.2 eV and 25%, with differences under 50% off and 85% right in sign). Trends between faces are barely tested. No measured case had a halogen, a precursor or a large ligand, or was on Mo or a compound.", "A random 75 early fragments were searched again, about three times as hard and from another seed. In rev-vdW-DF2 that found a state over 0.1 eV lower (3% of a mean formation energy) in 6 of them, by at most 0.8 eV. The larger ones among them had had about 50 to 65 starts on PET-MAD, where later ones have 112."], "formation_energy_eV": {"reaction": "7 CH4(g) → cyclo[C(CHCH2)CHCHCHCH]* + 10.5 H2(g)", "rev-vdW-DF2": 6.94, "r²SCAN+rVV10": 7.93, "optB88-vdW": 6.99, "RPBE": 9.43, "range": "2.49 eV, 32% of their mean size (0.99 eV without RPBE)", "signs": "agree"}, "in_rev-vdW-DF2": {"bonded": "C to 1 Ru (×4)", "bonds_to_the_slab_Å": {"C1–Ru(s)": [2.29], "C9–Ru(s)": [2.36], "C11–Ru(s)": [2.34], "C13–Ru(s)": [2.39]}, "own_bonds_Å": {"C1–C4": 1.43, "C4–C6": 1.4, "C6–C7": 1.45, "C7–C9": 1.42, "C9–C11": 1.48, "C6–C13": 1.46, "C11–C13": 1.42}, "bader_charge_e": -0.38, "bader_charges_e": {"C1": -0.14, "C4": -0.04, "C6": -0.05, "C7": -0.08, "C9": -0.12, "C11": -0.12, "C13": -0.11}, "work_function_eV": {"clean": 5.14, "with_it": 4.39}, "d_band_centre_of_the_bonded_atoms_when_clean_eV": -1.33, "largest_move_of_a_slab_atom_Å": 0.17, "wavenumbers_cm-1": "69 102 128 171 221 251 277 341 405 458 576 612 636 721 750 777 787 818 866 890 894 912 953 1014 1034 1046 1142 1192 1246 1301 1310 1365 1392 1434 1502 3002 3010 3083 3099 3110 3115 3128", "poses_and_their_eV_above_it_on_the_structures_mesh": [["C to 1 Ru (×4)", 0.0], ["C to 1 Ru (×5)", 0.04], ["C to 1 Ru (×3)", 0.2]], "structure_Å": "C1 0.00 0.00 2.26; H2 0.94 0.50 2.51; H3 -0.87 0.56 2.61; C4 -0.05 -1.41 2.46; H5 -1.05 -1.86 2.57; C6 1.03 -2.30 2.48; C7 0.92 -3.74 2.43; H8 0.02 -4.30 2.67; C9 2.21 -4.30 2.24; H10 2.50 -5.30 2.56; C11 3.17 -3.18 2.17; H12 4.21 -3.29 2.47; C13 2.44 -1.97 2.28; H14 2.88 -1.02 2.58; Ru(s) -0.20 0.12 -0.02; Ru(s) 1.49 -4.64 0.01; Ru(s) 3.12 -2.27 0.01"}, "run_times": ["a search for a fragment's poses with the learned potential PET-MAD (78 atoms): 322 s on 16 vCPUs (AMD EPYC).", "relaxations with a learned potential, and not DFT (78 atoms): 27 s on one shared H100.", "rev-vdW-DF2 relaxation of a slab, 6 runs (64 to 78 atoms): 22 to 356 s each on 16 vCPUs (AMD EPYC, Intel Xeon).", "rev-vdW-DF2 single point on a slab, with a search for lower electronic states, 4 runs (64 to 78 atoms): 13 to 787 s each on 16 vCPUs (AMD EPYC, Intel Xeon).", "r²SCAN+rVV10 single point on a slab, with a search for lower electronic states, 2 runs (64 to 78 atoms): 57 to 75 s each on 16 vCPUs (AMD EPYC).", "optB88-vdW single point on a slab, with a search for lower electronic states, 2 runs (64 to 78 atoms): 25 s each on 16 vCPUs (AMD EPYC).", "RPBE single point on a slab, with a search for lower electronic states, 2 runs (64 to 78 atoms): 15 to 23 s each on 16 vCPUs (AMD EPYC).", "rev-vdW-DF2 force constants of an adsorbate by finite differences in the DFT code, 3 runs (78 atoms): 227 to 707 s each on 16 vCPUs (AMD EPYC, Intel Xeon)."]}